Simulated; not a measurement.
{"formula": "CoRhIr2", "space_group": "Cm", "property": "Bader charges", "method": {"name": "r²SCAN, with Bader's analysis of the density", "program": "our DFT code", "known_error": "In our tests on over 100 crystals, our DFT code's and VASP's mean charges of an element differed by 0.01 e in the median, and by about 0.3 e at most, in perchlorates, where our DFT code's match a calculation with all the electrons."}, "notes": ["A Bader charge is not an oxidation state: in a salt it's usually smaller, and in an alloy it also counts how the atoms share the space.", "Our own script averages the atoms' charges, and gives any maximum of the density on a bond between two like atoms of a non-metal or metalloid to those atoms.", "Electrons between the atoms, as in an electride, count as an atom's unless the density has a maximum there.", "The values leave out spin–orbit coupling.", "The remaining notes are on the crystal's structure and ground state.", "r²SCAN puts the magnetic metals Cr, Fe and Co too low in energy beside many of their compounds, so one that has been made can seem unstable, most of all where that element is among its competing phases.", "r²SCAN can give a metal moments that are too large, or that the real one lacks, and can choose the wrong order."], "structure": {"cell": {"a": 8.821, "b": 2.685, "c": 4.597, "beta": 100.29}, "sites": [["Co", "2a", 0, 0, 0], ["Rh", "2a", 0.2497, 0, 0.7592], ["Ir", "2a", 0.4975, 0, 0.497], ["Ir", "2a", 0.7483, 0, 0.2543]], "relaxed_in": "r²SCAN", "starting_structure": "a calculated one from the Alexandria database"}, "values": {"mean_charges_e": {"Co": 0.49, "Rh": -0.03, "Ir": -0.23}, "mean_basin_volumes_Å3": {"Co": 9.9, "Rh": 13.4, "Ir": 15.1}}, "ground_state": {"method": "r²SCAN", "program": "our DFT code", "energy_above_hull_meV_per_atom": 27, "magnetic_order": "antiferromagnetic"}, "run_times": {"this_property": ["Our DFT code, r²SCAN single point with Bader charges (16 atoms, 1,080 k-points, spin-polarised): 7.4 min on 16 vCPUs (Intel Xeon)."]}}